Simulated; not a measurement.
{"formula": "La2AlSn", "space_group": "P2_1/m", "property": "plasma frequency and Fermi velocity", "method": {"name": "r²SCAN", "program": "The DFT code and BoltzTraP2 26.3.1", "known_error": "In our tests on 28 metals, its plasma frequencies missed the measured ones by 13% in the median and were mostly too high, most of all in the magnets Fe and FeSn, at 1.7 and 2.6 times the measured."}, "notes": ["BoltzTraP2 interpolated the bands from 248 irreducible k-points. The sums over the Fermi surface are at 300 K, without spin–orbit coupling. The plasma frequency is Drude's, unscreened. All electrons are taken to have one mean free path λ, which isn't calculated. Correlations that make electrons heavier are left out.", "These are the figures of the magnetic order that is given, and can change much with that order.", "The remaining notes are on the crystal's structure and ground state.", "r²SCAN can give a metal moments that are too large, or that the real one lacks, and can choose the wrong order."], "caution": "The crystal's structure or ground state is in some doubt; see the notes after the results.", "values": {"plasma_frequency_eV": 2.38, "rms_fermi_velocity_1e5_m_per_s": 4.05, "resistivity_times_mean_free_path_1e-16_ohm_m2": 37.0, "lowest_plasma_frequency_eV": 1.53, "highest_plasma_frequency_eV": 3.37, "resistivity_times_mean_free_path_along_best_axis_1e-16_ohm_m2": 18.7, "resistivity_times_mean_free_path_along_worst_axis_1e-16_ohm_m2": 82.5, "spin_polarisation_of_current_percent": 72}, "structure": {"cell": {"a": 6.404, "b": 4.394, "c": 9.293, "beta": 107.84}, "sites": [["La", "2e", 0.2046, 0.25, 0.4266], ["La", "2e", 0.7168, 0.25, 0.9329], ["Al", "2e", 0.1424, 0.25, 0.7858], ["Sn", "2e", 0.6381, 0.25, 0.2871]], "relaxed_in": "r²SCAN", "starting_structure": "a calculated one from the Alexandria database"}, "ground_state": {"method": "r²SCAN", "program": "dft", "energy_above_hull_meV_per_atom": 36, "magnetic_order": "ferromagnetic", "kind_of_order_is_decided_in_this_method": false}, "notes_on_the_results": {"notes": ["The plasma frequency is 3.37 eV along b, 1.82 at 10° from a and 1.53 at 10° from the normal to the ab plane, with a root mean square of 2.38.", "The resistivity times λ is 18.7 × 10⁻¹⁶ Ω m² along b, 63.9 at 6° from a and 82.5 at 6° from the normal to the ab plane, with a harmonic mean of 37.0.", "The mean plasma frequency is 2.21 eV for the majority spin and 0.89 eV for the minority spin, which add in squares. In these sums the two spins have 0.31 and 0.10 states per eV and atom, with root-mean-square velocities of 4.32 and 3.08 × 10⁵ m/s. With one relaxation time, the current's spin polarisation is 72%, in favour of the majority spin.", "The remaining notes are on the crystal's structure and ground state.", "The magnetic order is undecided, since the lowest states are too close to rank with confidence."]}, "run_times": {"this_property": ["r²SCAN single point with band energies, 3 runs (8 atoms, 360 k-points, spin-polarised): from 29 s (bands at 248 k-points) to 46 s (bands at 92 k-points) on 16 vCPUs, summing to 1.9 min.", "BoltzTraP2, band interpolation and Boltzmann transport, 2 runs (8 atoms, 11 bands): 3 s (92 irreducible k-points) and 6 s (248 irreducible k-points) on 4 vCPUs (Intel Xeon).", "Together these used 31 vCPU-minutes."]}}